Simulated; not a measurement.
{"formula": "K3Bi2TiTe6", "space_group": "C2/m", "property": "relaxed structure and formation energy", "method": {"name": "r²SCAN+rVV10", "program": "dft"}, "notes": ["A learned potential took the relaxation's first steps, and DFT finished it. No distortion of lower symmetry was looked for, except any that an order of spins or orbitals brings, so the crystal may be unstable against one.", "The hull is built from a list of measured and predicted phases of these elements, in the same method. Most of those were relaxed by a learned potential and then loosely by DFT, which in a few left the potential's cell as it was.", "In our tests the cohesive energies of 22 transition metals missed by 0.4 eV per atom on average, and a compound carries its elements' errors in proportion.", "Without spin–orbit coupling, which lowers free atoms of Tl, Pb, Bi and Po, the cohesive energy is too high.", "A label such as K1 counts that element's sites, in the structure's order.", "Our list of phases has no other structure of this formula, so none was compared.", "Without spin–orbit coupling, the gap in r²SCAN+rVV10 of a compound of Pb, Bi or Po can be far wider than the real one, as it is in PbTe and Bi₂Te₃.", "r²SCAN+rVV10 can choose the wrong magnetic order, or give one to a crystal that really has none."], "caution": "Some of these results are doubtful; see the notes after them.", "values": {"formation_energy_eV_per_atom": -0.822, "energy_above_hull_meV_per_atom": 15, "cohesive_energy_eV_per_atom": 3.14, "band_gap_eV": 0.35, "gap_is_direct": false, "least_direct_gap_eV": 0.42, "density_g_per_cm3": 5.43, "volume_Å3_per_atom": 34.4, "magnetic_order": "ferromagnetic", "kind_of_order_is_decided_in_this_method": false, "net_moment_μB_per_formula_unit": 1.0, "dimensions_of_bonding": 3, "is_polar": false, "nearest_neighbours_Å": {"Ti–Te": 2.88, "Bi–Te": 3.12, "K–Te": 3.44}, "neighbours": {"K1": "6 Te (4 at 3.45 and 2 at 3.64 Å) [KTe₆ octahedron, angles 74 to 106°]", "K2": "6 Te (2 at 3.44, 2 at 3.50 and 2 at 3.55 Å) [KTe₆ octahedron, angles 72 to 104°]", "Bi": "6 Te (4 at 3.12 and 2 at 3.16 Å) [BiTe₆ octahedron, angles 81 to 95°]", "Ti": "6 Te (2 at 2.88 and 4 at 2.90 Å) [TiTe₆ octahedron]", "Te1": "1 Ti at 2.88 Å, 2 Bi at 3.16 Å and 3 K (2 at 3.50 and 1 at 3.64 Å)", "Te2": "1 Ti at 2.90 Å, 2 Bi at 3.12 Å and 3 K (1 at 3.44, 1 at 3.45 and 1 at 3.55 Å)"}, "lowest_mixture_of_other_formulas": [{"formula": "KBiTe2", "space_group": "R-3m", "share_of_atoms": 0.641, "formation_energy_eV_per_atom": -0.729, "structure_is_by_analogy": true}, {"formula": "KTi5Te8", "space_group": "C2/m", "share_of_atoms": 0.179, "formation_energy_eV_per_atom": -0.934, "structure_is_by_analogy": true}, {"formula": "K4TiTe4", "space_group": "P4_2/nmc", "share_of_atoms": 0.173, "formation_energy_eV_per_atom": -1.169, "structure_is_by_analogy": true}, {"formula": "Bi", "share_of_atoms": 0.006}], "energy_above_that_mixture_meV_per_atom": 15}, "structure": {"cell": {"a": 7.668, "b": 13.359, "c": 8.457, "beta": 107.65}, "sites": [["K", "2a", 0, 0, 0], ["K", "4g", 0, 0.3236, 0], ["Bi", "4h", 0, 0.1665, 0.5], ["Ti", "2d", 0, 0.5, 0.5], ["Te", "4i", 0.2636, 0, 0.7077], ["Te", "8j", 0.2225, 0.3445, 0.7042]], "relaxed_in": "r²SCAN+rVV10", "before_relaxation": {"source": "a calculated one from the Alexandria database", "space_group": "C2/m", "cell": {"a": 7.783, "b": 13.49, "c": 8.568, "beta": 107.74}, "sites": [["K", "2a", 0, 0, 0], ["K", "4g", 0, 0.3238, 0], ["Bi", "4h", 0, 0.1654, 0.5], ["Ti", "2d", 0, 0.5, 0.5], ["Te", "4i", 0.2632, 0, 0.7023], ["Te", "8j", 0.2193, 0.347, 0.6997]]}}, "notes_on_the_results": {"notes": ["Through its 6 Te, Bi shares edges with 3 Bi and 3 Ti. Through its 6 Te, Ti shares edges with 6 Bi. That count leaves out K.", "The formation energy is relative to bcc K, rhombohedral Bi, ω-Ti (lower in r²SCAN+rVV10 than its usual form) and trigonal Te.", "The magnetic order is undecided, since the lowest states are too close to rank with confidence.", "The gap depends on the order: in r²SCAN+rVV10 and on the same k-points, another state, with opposed spins and no net moment, has a gap that is 0.08 eV wider.", "The band gap is indirect, from a point near k = (0.21, 0, 0.28) to the zone-boundary point k = (0, 1, 0.5). Both edges of the gap belong to the majority spin. The least direct gap within one spin lies at a point near k = (0.28, 0, 0.22). The calculation leaves out spin–orbit coupling, which may narrow or close its gap. In our tests on 266 insulators with bismuth, it took 0.45 eV off the gap in the median, and up to 1.7. Here k is in the reciprocal axes of the conventional cell.", "Its bands and formation energy have no values with spin–orbit coupling, since the further runs for that didn't find the crystal's gap again, even without the coupling. In r²SCAN+rVV10 their gaps are 0.19 eV with it and 0.31 eV without it, on their own k-mesh."], "on_the_method": {"known_error": "On compounds with a large volume per atom in our tests, it missed measured formation enthalpies by 0.06 eV per atom and volumes by 1.7% on average. Its competing phases and elements may have used any of our builds. Put on one zero, their energies agreed within 0.13 meV per atom in nine of ten, but about one magnetic run in fifty ended in another state."}}, "run_times": {"relaxation_and_ground_state": ["The learned potential PET-MAD, first guess at the structure, which DFT may not use (12 atoms): 13 s on 4 vCPUs (Intel Xeon).", "r²SCAN+rVV10 single point, 2 runs (12 atoms): 14 s (48 k-points, light settings) and 82 s (3×3×3 k-mesh, spin-polarised) on 4 vCPUs (Intel Xeon).", "r²SCAN+rVV10 single point, 12 runs (spin-polarised): from 9 s (12 atoms, 48 k-points, light settings) to 1.7 min (48 atoms, 16 k-points, light settings) on 16 vCPUs, summing to 6.0 min.", "r²SCAN+rVV10 relaxation (12 atoms, 48 k-points, spin-polarised, 7 steps): 61 s on 16 vCPUs (Intel Xeon).", "r²SCAN+rVV10 single point with band energies, 3 runs (12 atoms, spin-polarised): from 17 s (30 k-points, bands at 16 k-points) to 64 s (100 k-points, bands at 120 k-points) on 16 vCPUs (Intel Xeon), summing to 1.8 min.", "r²SCAN+rVV10+SOC single point with band energies, 2 runs (12 atoms, 30 k-points): 32 s (bands at 16 k-points) and 51 s (with a search for the band edges over many further k-points) on 16 vCPUs (Intel Xeon).", "Together these used 2.9 vCPU-hours."]}}